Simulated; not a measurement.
{"formula": "Na4CmO4", "space_group": "C2/m", "property": "effective masses", "method": {"name": "r²SCAN without spin–orbit coupling or phonons, as the bare bands' conductivity masses, averaged over each edge's carriers at 300 K", "program": "The DFT code and BoltzTraP2 26.3.1"}, "notes": ["A carrier's mass is the harmonic mean over directions.", "The distance to the next band is the least at one k-point, among the states within 0.1 eV of the edge.", "The masses are averaged over magnetic domains.", "The moments are held in their order, which a real crystal may have lost at 300 K. Another order, even of nearly the same energy, can halve or double a heavy mass.", "Values are capped at 50 mₑ. A heavier mass is only rough, and the interpolation's noise can make it far too light.", "In reality an actinide's 5f bands are much changed by spin–orbit coupling and by correlation, which are left out, so the figures for any edge that is made of them are only a rough guide.", "The remaining notes are on the crystal's structure and ground state.", "Nearly all the compounds of Cm from which the hull is built are copies of like elements' compounds, so a missing competing phase is likelier than usual.", "A partly filled 5f shell has several states in r²SCAN, and a calculation can end in one that is up to 0.1 eV per atom above the lowest, with another gap and another ranking of the magnetic orders.", "The ground state's moments on curium are the spins alone, without the orbital moments that spin–orbit coupling brings. The real moments on curium, and their order, may be quite different, or they may vanish.", "r²SCAN puts the filled 5f levels of curium too high and the empty ones too low, so the real gap may be much wider than r²SCAN's, as it was by 1.5 to 2 eV in our tests of three dioxides.", "r²SCAN can choose the wrong magnetic order, or give one to a crystal that really has none."], "caution": "Some of these results are doubtful; see the notes after them.", "values": {"electron_mass_mₑ": 4.3, "electron_masses_by_direction_mₑ": {"at 19° from [101]": 1.9, "at 4° from [10−1]": 9.8, "along b": 15}, "electron_density_of_states_mass_mₑ": 6.6, "effective_density_of_conduction_states_at_300_K_per_cm3": 4.2e+20, "distance_to_the_next_conduction_band_of_its_spin_eV": 1.28, "hole_mass_mₑ": 3.8, "hole_masses_by_direction_mₑ": {"along b": 1.4, "at 5° from a": 14, "at 5° from the normal to the ab plane": "over 50"}, "hole_density_of_states_mass_mₑ": 7.4, "effective_density_of_valence_states_at_300_K_per_cm3": 5.1e+20, "distance_to_the_next_valence_band_of_its_spin_eV": 0.32}, "structure": {"cell": {"a": 11.438, "b": 3.483, "c": 7.981, "beta": 121.9}, "sites": [["Na", "4i", 0.2059, 0, 0.8256], ["Na", "4i", 0.3698, 0, 0.5969], ["Cm", "2a", 0, 0, 0], ["O", "4i", 0.1918, 0, 0.2738], ["O", "4i", 0.4232, 0, 0.1182]], "relaxed_in": "r²SCAN", "starting_structure": "a guess, made by putting other elements into another crystal's structure, with its cell estimated from like compounds, by learned potentials and a fit to DFT's volumes"}, "ground_state": {"method": "r²SCAN", "program": "dft", "energy_above_hull_meV_per_atom": 22, "magnetic_order": "antiferromagnetic"}, "notes_on_the_results": {"notes": ["Holes: 1.42 mₑ along b, 14.1 at 5° from a and 82 at 5° from the normal to the ab plane, with a harmonic mean of 3.81. Their density-of-states mass, with all bands and valleys, is 7.41 mₑ. At the edge's own wavevector, the next band of its spin lies 0.68 eV lower. Among the states within 0.1 eV of the edge, that vertical distance falls to about 0.32 eV.", "The gap of these bands, 0.59 eV, is well under HSE06's, 1.79, so their edges may be other states than the real ones, or have other shapes.", "The magnetic cell is twice as large as the crystal's primitive cell. That folds the bands, so the next band can be the same one, brought from another wavevector."], "on_the_method": {"known_error": "We have no test on magnets or on bands as narrow as its electrons' and holes', whose masses depend strongly on the functional, and whose real carriers often hop as small polarons."}}, "run_times": {"this_property": ["r²SCAN single point with band energies, 6 runs (18 atoms, 144 k-points, spin-polarised): from 29 s (bands at 1 k-point) to 1.7 min (bands at 293 k-points) on 16 vCPUs (Intel Xeon), summing to 6.8 min.", "BoltzTraP2, band interpolation and Boltzmann transport (18 atoms, 6 bands, 623 irreducible k-points): 8 s on 4 vCPUs (Intel Xeon).", "Together these used 1.8 vCPU-hours."]}}